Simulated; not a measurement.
{"formula": "SrCa3S4", "space_group": "P4/mmm", "property": "relaxed structure and formation energy", "method": {"name": "r²SCAN", "program": "dft", "known_error": "On compounds other than oxides and halides in our tests, it missed measured formation enthalpies by 0.06 eV per atom and volumes by 1.6% on average. Its competing phases and elements may have used any of our builds. Put on one zero, their energies agreed within 0.13 meV per atom in nine of ten, but about one magnetic run in fifty ended in another state."}, "notes": ["A learned potential took the relaxation's first steps, and DFT finished it. No distortion of lower symmetry was looked for, except any that an order of spins or orbitals brings, so the crystal may be unstable against one.", "The hull is built from a list of measured and predicted phases of these elements, in the same method. Most of those were relaxed by a learned potential and then loosely by DFT, which in a few left the potential's cell as it was.", "A label such as Ca1 counts that element's sites, in the structure's order.", "The formation energy is relative to fcc Sr (ferromagnetic in r²SCAN, unlike the real metal; the moments lower that metal by about 8 meV per Sr atom), fcc Ca and orthorhombic S₈.", "The gap in r²SCAN is typically 20 to 30% too narrow, by our tests."], "values": {"formation_energy_eV_per_atom": -2.441, "energy_above_hull_meV_per_atom": 21, "cohesive_energy_eV_per_atom": 4.92, "band_gap_eV": 2.83, "gap_is_direct": true, "least_direct_gap_eV": 2.83, "density_g_per_cm3": 2.87, "volume_Å3_per_atom": 24.31, "magnetic_order": "none", "dimensions_of_bonding": 3, "is_polar": false, "nearest_neighbours_Å": {"Ca–S": 2.82, "Sr–S": 2.9}, "neighbours": {"Sr": "6 S (4 at 2.90 and 2 at 2.97 Å) [SrS₆ octahedron]", "Ca1": "6 S (2 at 2.82 and 4 at 2.90 Å) [CaS₆ octahedron]", "Ca2": "6 S (1 at 2.84, 4 at 2.90 and 1 at 2.94 Å) [CaS₆ octahedron]", "S1": "4 Sr at 2.90 Å and 2 Ca at 2.94 Å", "S2": "6 Ca (2 at 2.84 and 4 at 2.90 Å)", "S3": "5 Ca (1 at 2.82 and 4 at 2.90 Å) and 1 Sr at 2.97 Å"}, "lowest_mixture_of_other_formulas": [{"formula": "CaS", "space_group": "Fm-3m", "share_of_atoms": 0.75, "formation_energy_eV_per_atom": -2.461, "structure_is_from": "the Materials Project"}, {"formula": "SrS", "space_group": "Fm-3m", "share_of_atoms": 0.25, "formation_energy_eV_per_atom": -2.464, "structure_is_from": "the Materials Project"}], "energy_above_that_mixture_meV_per_atom": 21}, "structure": {"cell": {"a": 4.1, "c": 11.565}, "sites": [["Sr", "1a", 0, 0, 0], ["Ca", "1b", 0, 0, 0.5], ["Ca", "2h", 0.5, 0.5, 0.2545], ["S", "1c", 0.5, 0.5, 0], ["S", "1d", 0.5, 0.5, 0.5], ["S", "2g", 0, 0, 0.2566]], "relaxed_in": "r²SCAN", "before_relaxation": {"source": "a calculated one from the Open Quantum Materials Database", "space_group": "P4/mmm", "cell": {"a": 4.106, "c": 11.573}, "sites": [["Sr", "1a", 0, 0, 0], ["Ca", "1b", 0, 0, 0.5], ["Ca", "2h", 0.5, 0.5, 0.2547], ["S", "1c", 0.5, 0.5, 0], ["S", "1d", 0.5, 0.5, 0.5], ["S", "2g", 0, 0, 0.2569]]}}, "notes_on_the_results": {"notes": ["Through its 6 S, Sr shares edges with 4 Sr and 8 Ca, and corners with 4 Sr (Sr–S–Sr 180°) and 2 Ca. Through its 6 S, Ca1 shares edges with 12 Ca, and corners with 2 Sr and 4 Ca (Ca–S–Ca 180°). Through its 6 S, Ca2 shares edges with 4 Sr and 8 Ca, and corners with 6 Ca (Ca–S–Ca 179 to 180°).", "Another structure of this formula, one from Alexandria in space group Cmmm, lies 6 meV per atom below the crystal. That structure has a formation energy of −2.447 eV per atom and 24.2 Å³ per atom, and is listed with 8 atoms in its primitive cell. On its own mesh of k-points, that structure's gap is 2.8 eV in r²SCAN.", "No moments survive from a start with parallel spins.", "The band gap is direct, at Γ."]}, "run_times": {"relaxation_and_ground_state": ["The learned potential PET-MAD, first guess at the structure, which DFT may not use (8 atoms): 12 s on 4 vCPUs (AMD EPYC).", "r²SCAN single point, 2 runs (8 atoms): 8 s (50 k-points, spin-polarised) and 10 s (196 k-points) on 4 vCPUs (AMD EPYC).", "r²SCAN relaxation (8 atoms, 50 k-points, 4 steps): 9 s on 4 vCPUs (AMD EPYC).", "r²SCAN single point with band energies, 3 runs (8 atoms, 50 k-points): from 6 s (bands at 5 k-points) to 12 s (bands at 40 k-points) on 4 vCPUs (AMD EPYC), summing to 26 s.", "Together these used 4.3 vCPU-minutes."]}}